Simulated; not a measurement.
{"formula": "KEuMo2O8", "space_group": "P-1", "property": "lattice thermal conductivity", "of": {"temperature_K": 600}, "method": {"name": "the phonons' Boltzmann equation with three-phonon, four-phonon and isotope scattering but none by spins, and wave-like tunnelling between branches, on forces from r²SCAN", "program": "The DFT code, phono3py 4.13 and FourPhonon 1.3, with our own scripts for the force constants", "known_error": "In our test of r²SCAN near 300 K on 7 crystals with such strongly damped phonons, it was typically a factor of 1.4 from the measured value, and mostly too low. None of those was a metal or a magnet, or held hydrogen."}, "notes": ["The crystal is taken as perfectly ordered, and any mixing of its elements on one kind of site, as in a solid solution, would usually lower the conductivity, and greatly if their masses differ widely.", "The conductivity is a mean over directions, for the perfect lattice as it is at 0 K, whether or not that survives to this temperature.", "The force constants were fitted to the forces in 142 randomly displaced supercells, with Born charges found by perturbation theory with PBEsol+U, on the crystal as relaxed in that, with a U of 8.8 eV on Eu and 4.38 eV on Mo.", "The forces are those of the ferromagnetic state that was calculated, at 0 K. Heat that the spins carry is left out, and so is their scattering of phonons. That scattering would lower the lattice's part, above all where the spins are disordered. In our test at 300 K, MnF₂, MnO and MnTe, and NiO and Fe₂O₃ with a U, came out at 0.7 to 1.4 times their measured conductivities, but Cr₂O₃ at 3.4 times.", "The strongest bonds set the cubic forces' share, which says little of a loosely held atom.", "The carriers' medians are weighted by the heat that each mode carries, and that of the free path needn't be the product of the other two. These medians follow whichever modes still carry the heat, so more scattering can raise them.", "Branches are counted from the lowest at each wavevector.", "The phonons' mesh has 315 wavevectors, and a listed mode's share of the heat is that of all its equivalent wavevectors together. The modes nearest Γ also stand for the longer waves that the mesh misses, so their shares, and those of the lowest frequencies, depend on the mesh. The four-phonon rates are sampled at random, so the lifetime and share of a mode that is scattered mostly that way can be far off.", "Tunnelling between branches is in the conductivity, and is left out of the shares of the heat and of the medians.", "An element's sites are numbered in the order in which the structure lists them.", "The heat capacity and the diffusivity too are the vibrations' alone.", "Wavevectors q are in the reciprocal axes of the conventional cell.", "The remaining notes are on the crystal's structure and ground state.", "r²SCAN puts Eu's filled 4f levels too high, which narrows the gap of a compound of divalent Eu or closes it, and its volume can be 5% too small. It also binds trivalent Eu too weakly, by about 0.6 eV for each Eu atom beyond its usual error, in our test against measurement.", "Beside the open 4f shell of trivalent Ce, Eu or Yb, the gap in r²SCAN usually opens at the 4f levels, and was 4 to 8 times too narrow in our tests on five oxides.", "r²SCAN can choose the wrong magnetic order, or give one to a crystal that really has none."], "caution": "Some of these results are doubtful; see the notes after them.", "values": {"conductivity_W_per_m_K": 1.1, "conductivity_by_axis_W_per_m_K": {"a": 1.2, "b": 1.2, "c": 0.86}, "principal_conductivities_W_per_m_K": [0.77, 1.2, 1.2], "isotopically_pure_conductivity_W_per_m_K": 1.1, "conductivity_in_100_nm_grains_W_per_m_K": 1.0, "conductivity_by_axis_within_one_100_nm_grain_W_per_m_K": {"a": 1.1, "b": 1.1, "c": 0.83}, "frequency_below_which_heat_is_carried_in_100_nm_grains_cm-1": {"50%": 55, "90%": 669}, "percent_of_heat_by_the_lowest_three_branches_in_100_nm_grains": 57, "lattice_thermal_diffusivity_mm2_per_s": 0.41, "isochoric_heat_capacity_MJ_per_m3_K": 2.62, "heat_carriers": {"median_free_path_nm": 3.6, "median_speed_km_per_s": 2.0, "median_lifetime_ps": 1.6, "percent_of_heat_capacity_that_carries_half_the_heat": 1.0}, "frequency_below_which_heat_is_carried_cm-1": {"50%": 48, "90%": 408}, "percent_of_heat_by_frequency_cm-1": {"0 to 100": 70, "100 to 200": 11, "200 to 300": 4, "300 to 400": 4, "400 to 500": 1, "500 to 600": 0, "600 to 700": 1, "700 to 800": 4, "over 800": 4}, "percent_of_heat_by_branch": {"1": 18, "2": 25, "3": 18, "4": 3, "5": 2, "6": 2, "7 to 72": 32}, "modes_that_carry_the_most_heat": [{"branch": 3, "at": "q = (0, 0, 1/5)", "equivalent_wavevectors": 2, "frequency_cm-1": 26, "speed_km_per_s": 3.7, "lifetime_ps": 7.2, "percent_of_heat": 2.3}, {"branch": 3, "at": "q = (1/9, 0, 0)", "equivalent_wavevectors": 2, "frequency_cm-1": 33, "speed_km_per_s": 4.3, "lifetime_ps": 4.4, "percent_of_heat": 2.1}, {"branch": 3, "at": "q = (0, 1/7, 0)", "equivalent_wavevectors": 2, "frequency_cm-1": 33, "speed_km_per_s": 4.2, "lifetime_ps": 4.6, "percent_of_heat": 2.1}, {"branch": 2, "at": "q = (1/9, 0, 0)", "equivalent_wavevectors": 2, "frequency_cm-1": 20, "speed_km_per_s": 2.8, "lifetime_ps": 9.6, "percent_of_heat": 2.0}, {"branch": 2, "at": "q = (1/9, 1/7, 0)", "equivalent_wavevectors": 2, "frequency_cm-1": 22, "speed_km_per_s": 2.5, "lifetime_ps": 10, "percent_of_heat": 1.7}, {"branch": 1, "at": "q = (0, 1/7, 0)", "equivalent_wavevectors": 2, "frequency_cm-1": 17, "speed_km_per_s": 2.2, "lifetime_ps": 13, "percent_of_heat": 1.7}, {"branch": 2, "at": "q = (0, 1/7, 0)", "equivalent_wavevectors": 2, "frequency_cm-1": 19, "speed_km_per_s": 2.5, "lifetime_ps": 9.8, "percent_of_heat": 1.5}, {"branch": 2, "at": "q = (1/9, 0, 1/5)", "equivalent_wavevectors": 2, "frequency_cm-1": 22, "speed_km_per_s": 2.5, "lifetime_ps": 10, "percent_of_heat": 1.5}], "heat_capacity_weighted_anharmonic_linewidth_percent_of_frequency": 6.5, "cubic_forces_at_classical_thermal_displacements_percent_of_harmonic": 21, "four_phonon_percent_of_heat_carrying_phonons_scattering": 20, "tunnelling_percent_of_conductivity": 49}, "structure": {"cell": {"a": 5.313, "b": 6.917, "c": 10.684, "alpha": 75.92, "beta": 76.66, "gamma": 67.43}, "sites": [["K", "2i", 0.1175, 0.1941, 0.0555], ["Eu", "2i", 0.1217, 0.6858, 0.5629], ["Mo", "2i", 0.3641, 0.5619, 0.2156], ["Mo", "2i", 0.3862, 0.0699, 0.671], ["O", "2i", 0.1163, 0.5626, 0.3702], ["O", "2i", 0.1697, 0.0885, 0.8177], ["O", "2i", 0.2076, 0.014, 0.5657], ["O", "2i", 0.2501, 0.5025, 0.096], ["O", "2i", 0.303, 0.1432, 0.3039], ["O", "2i", 0.3052, 0.6295, 0.7528], ["O", "2i", 0.4108, 0.8039, 0.1542], ["O", "2i", 0.4584, 0.3125, 0.5887]], "relaxed_in": "r²SCAN", "starting_structure": "a calculated one from the Materials Project"}, "ground_state": {"method": "r²SCAN", "program": "dft", "energy_above_hull_meV_per_atom": 0, "magnetic_order": "ferromagnetic", "kind_of_order_is_decided_in_this_method": false}, "notes_on_the_results": {"notes": ["The direction of the lowest principal value lies 11° from the normal to a and b.", "The conductivity would be 15% higher without four-phonon scattering, and unchanged in the relaxation-time approximation.", "Our own correction for the longest sound waves, which phono3py's mesh samples poorly, gives 7% of the conductivity.", "The grains' walls are taken to scatter every phonon. The conductivity in grains includes 0.53 W/(m K) of tunnelling, which was calculated again with the walls' scattering added to the modes' widths. The values by axis within one grain include tunnelling.", "Tunnelling isn't calculated again for the mean values without four-phonon scattering and with one isotope of each element, but is held at 0.53 W/(m K).", "By the fitted force constants, the lowest optical mode at Γ is 59 cm⁻¹, with 42% of its kinetic energy on Mo (21% on Mo1 and 20% on Mo2), 35% on O (16% on O7), 12% on K and 11% on Eu; and the lowest mode of the waves that double the cell, at q = (0, 0, 1/2), is 23 cm⁻¹, moving the atoms mostly along b, with 39% of its kinetic energy on Eu, 36% on Mo (25% on Mo2 and 11% on Mo1) and 23% on O. Under 40 cm⁻¹ the fit can be off by tens of cm⁻¹, and can hide a weak instability. A mode can be low because its atoms are heavy, so these shares needn't show which atom is held most loosely.", "At 600 K its phonons are strongly damped. Heat then also shifts their frequencies, which is left out, and can change the value by a third or more.", "A separate calculation of its harmonic spectrum, by frozen waves, found no imaginary mode at its own wavevectors.", "The remaining notes are on the crystal's structure and ground state.", "Its Eu has a moment of about 6 μB, which marks it as trivalent, or nearly so. The real trivalent ion has no moment in its ground state, since its orbital moment, which is left out here, cancels its spin. r²SCAN also puts its one empty majority-spin 4f level at or just above the Fermi level, which closes any real gap or makes it far too narrow.", "The magnetic order is undecided, since the lowest states are too close to rank with confidence."]}, "run_times": {"this_property": ["Drawing of randomly displaced supercells: 5 s on 4 vCPUs (AMD EPYC).", "r²SCAN single point, 146 runs (spin-polarised): from 48 s (72 atoms, 16 k-points) to 21 min (120 atoms, 40 k-points) on 16 vCPUs, summing to 11 h.", "PBEsol+U single point, 4 runs (24 atoms, spin-polarised): from 29 s (18 k-points, light settings) to 95 s (30 k-points) on 4 vCPUs (Intel Xeon), summing to 4.0 min.", "PBEsol+U single point (24 atoms, 126 k-points, spin-polarised): 30 s on 16 vCPUs (AMD EPYC).", "PBEsol+U search for the lowest filling of the orbitals, 2 runs (24 atoms, 12 k-points, spin-polarised, light settings): 81 s to 4.2 min each on 4 vCPUs (Intel Xeon).", "PBEsol+U relaxation (24 atoms, 30 k-points, spin-polarised, 7 steps): 57 s on 16 vCPUs (Intel Xeon).", "PBEsol+U single point with band energies, 2 runs (24 atoms, 126 k-points, spin-polarised): 40 s (bands at 116 k-points) and 46 s (bands at 29 k-points) on 16 vCPUs.", "PBEsol+U DFPT permittivity and Born charges with their ground state (24 atoms, 48 k-points, 96-point k-mesh for the field's response in a reduced basis, spin-polarised): 7.8 min on 16 vCPUs (Intel Xeon).", "phono3py and FourPhonon, phonon Boltzmann transport with three-phonon scattering and randomly sampled four-phonon processes, after a fit of force constants to given forces (24 atoms, 315 three-phonon q-points): 23 min on 16 vCPUs (AMD EPYC).", "Together these used 181 vCPU-hours."]}}